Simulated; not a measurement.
{"formula": "KHg2(SO3)Cl3", "space_group": "Cmc2_1", "property": "large polarons", "method": {"name": "r²SCAN+rVV10, by Fröhlich's model and Feynman's solution of it, from the band masses, the Born charges and the vibrations at Γ, with the response to a field in r²SCAN", "program": "dft", "known_error": "In our tests on six simple semiconductors and halides, the electrons' coupling lay within 20% of the value that follows from measurements in five (listed by Devreese, arXiv:cond-mat/0004497) and was half of it in CuCl (whose measured phonon we took from memory), and holes, edges of d or f bands and compounds of Pb, Bi or Po weren't tested."}, "notes": ["Spin–orbit coupling is left out. Where an edge is made of the levels of Hg, other than s levels, it can change that carrier's mass severalfold, and the other values change with the mass.", "Masses are in electron masses, at the polar phonons' energy from each band edge, and α is the Fröhlich coupling. The model leaves out short-range forces, which can trap a carrier whatever its α.", "Here k is in the reciprocal vectors of the cell that is given.", "The remaining notes are on the crystal's structure and ground state.", "The gap in r²SCAN+rVV10 is typically 20 to 30% too narrow, by our tests."], "caution": "Some of these results are doubtful; see the notes after them.", "structure": {"cell": {"a": 5.812, "b": 21.421, "c": 6.776}, "sites": [["K", "4a", 0, 0.2359, 0], ["Hg", "4a", 0, 0.06, 0.4668], ["Hg", "4a", 0, 0.4001, 0.3641], ["S", "4a", 0, 0.1682, 0.5502], ["Cl", "4a", 0, 0.0522, 0.9426], ["Cl", "4a", 0, 0.3448, 0.6578], ["Cl", "4a", 0, 0.4645, 0.0849], ["O", "4a", 0, 0.2073, 0.3743], ["O", "8b", 0.2092, 0.1775, 0.671]], "relaxed_in": "r²SCAN+rVV10", "starting_structure": "a calculated one from the Materials Project"}, "values": {"electron_frohlich_coupling": null, "electron_polaron_binding_meV": null, "electron_polaron_mass_m_e": null, "hole_frohlich_coupling": null, "hole_polaron_binding_meV": null, "hole_polaron_mass_m_e": null, "mean_longitudinal_polar_phonon_meV": null}, "ground_state": {"method": "r²SCAN+rVV10", "program": "dft", "energy_above_hull_meV_per_atom": 55, "magnetic_order": "none"}, "notes_on_the_results": {"notes": ["A polar vibration is so soft that the coupling depends on small errors in the forces. The lowest polar one lies at 13 cm⁻¹, and its kinetic energy is 47% K, 37% O and 15% Cl. Adding (2.5 meV)² to the square of each vibration's energy changes the coupling by more than our limit of 8%.", "ε∞ is 3.28 and ε₀ is too large to be sure of, and 1/ε∞ − 1/ε₀, as a mean over directions, is 0.237. The longitudinal polar modes that screen most lie between 3 and 44 meV. One mean stands for them only roughly. Of all this, only ε∞ counts as a value.", "Electrons, at Γ: the conductivity mass is 1.2, and α uses ⟨√m⟩² = 1.4. Summed over the polar modes, α is 9.91, and with a mean phonon of 14 meV the length √(ħ/2mω) is 14.3 Å. The polaron is bound by 182 meV, and its mass is 310. With the band's anisotropy, the coupling is taken to add to the polaron's mass as α = 11.76 would in a round band. By direction and band, the masses run from about 0.85 to 4.8 or more, so one mass stands for them only roughly. The polaron's binding and mass are unsure, since so strongly coupled a carrier may well trap itself and hop, which a large polaron's model doesn't describe. None of these numbers for the electrons counts as a value, since they rest on that soft vibration.", "Holes, at the zone-boundary point k = (0.5, 0.5, 0.5): the conductivity mass is 5.3, and α uses ⟨√m⟩² = 6.1, over 2 bands. Summed over the polar modes, α is 20.30, and with a mean phonon of 14 meV the length √(ħ/2mω) is 6.7 Å. The polaron is bound by 649 meV, and its mass is 78000. With the band's anisotropy, the coupling is taken to add to the polaron's mass as α = 29.68 would in a round band. The bands' mixing, which is left out, would make the polaron heavier. By direction and band, the masses run from about 1.3 to 550 or more, so one mass stands for them only roughly. The polaron's binding and mass are unsure, since so strongly coupled a carrier may well trap itself and hop, which a large polaron's model doesn't describe. None of these numbers for the holes counts as a value, since they rest on that soft vibration.", "The lowest vibration at Γ, at 13 cm⁻¹, is too near zero to tell whether the crystal would distort.", "The stiffness against its softest strain is too small, or too uncertain, to tell whether the structure is mechanically stable."]}, "run_times": {"this_property": ["r²SCAN+rVV10 finite-difference Γ-point phonons with their ground state (20 atoms, 24 k-points): 2.1 min on 16 vCPUs (AMD EPYC).", "r²SCAN DFPT permittivity and Born charges with their ground state (20 atoms, 24 k-points, further k-points of its own for the field's response): 30 s on 16 vCPUs (Intel Xeon).", "r²SCAN+rVV10 single point with band energies, 2 runs (20 atoms, 24 k-points): 24 s (bands at 91 k-points) and 37 s (bands at 56 k-points) on 16 vCPUs.", "Together these used 58 vCPU-minutes."]}}